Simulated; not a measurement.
{"formula": "LiEuBS3", "space_group": "Pnma", "property": "Mössbauer parameters", "of": {"nucleus": "151Eu"}, "method": {"name": "r²SCAN", "program": "dft", "known_error": "In our tests its isomer shifts missed 26 measured ones by 1.3 mm/s on average, of a range of 14."}, "notes": ["The parameters are for atoms at rest. Velocities are for the γ ray of 21.54 keV. The coupling is eQVzz, for the ground level's tabulated quadrupole moment Q of +903 mb (Stone, IAEA, INDC(NDS)-0833, 2021).", "The isomer shift is against EuF₃, from the density at the nucleus by a straight line that is fitted to the measured shifts of 26 sites. It spreads the shifts of Eu(II) about half as widely again as they are measured. For Eu(III) it has held only in oxides and a fluoride. Beside Cl and Br, r²SCAN left that ion partly divalent, and its shift 4 mm/s too low. We haven't compared this nucleus's calculated couplings with measured ones.", "Spin–orbit coupling is left out, which can move the gradients at and beside Eu. In our tests it moved some heavy elements' by next to nothing, and Bi's in Bi₂Se₃ by over half.", "The gradients are those of the magnetic state, whose order, uneven filling of the orbitals or slight distortion can give a site a gradient or an asymmetry that the structure's symmetry forbids.", "The remaining notes are on the crystal's structure and ground state.", "r²SCAN can make the volume of a compound of divalent Eu 5% too small.", "r²SCAN puts europium's filled 4f states too high, so the real gap may be much wider than r²SCAN's.", "r²SCAN can choose the wrong magnetic order, or give one to a crystal that really has none."], "caution": "The crystal's structure or ground state is in some doubt; see the notes after the results.", "values": {"sites": {"Eu": {"isomer_shift_mm_per_s": -12.3, "quadrupole_coupling_mm_per_s": -4.3, "Vzz_1e21_V_per_m2": -3.43, "asymmetry": 0.54, "Vzz_axis": "at 36° to its shortest bond (to S)"}}}, "structure": {"cell": {"a": 7.407, "b": 9.043, "c": 6.922}, "sites": [["Li", "4a", 0, 0, 0], ["Eu", "4c", 0.1427, 0.25, 0.4685], ["B", "4c", 0.2168, 0.25, 0.0398], ["S", "4c", 0.0231, 0.25, 0.8745], ["S", "8d", 0.1912, 0.5778, 0.6364]], "relaxed_in": "r²SCAN", "starting_structure": "a guess, made by putting other elements into another crystal's structure, and relaxing or resizing it with learned potentials"}, "ground_state": {"method": "r²SCAN", "program": "dft", "energy_above_hull_meV_per_atom": 13, "magnetic_order": "ferromagnetic"}, "notes_on_the_results": {"notes": ["No hyperfine field is given, since in our tests at Eu and Gd its contact part was 3 to 8 times the whole measured field.", "The remaining notes are on the crystal's structure and ground state.", "Learned potentials relaxed some other structures of this formula and put them higher, and DFT didn't calculate them, so one may still be lower."]}, "run_times": {"this_property": ["r²SCAN single point with electric field gradients (24 atoms, 96 k-points, spin-polarised): 90 s on 16 vCPUs (Intel Xeon)."]}}